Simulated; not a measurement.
{"formula": "LaNiPd", "space_group": "P-6m2", "property": "magnetic ground state among collinear orders", "method": {"name": "r²SCAN", "program": "dft", "known_error": "On metals of V to Ni other than oxides and halides in our tests, it told rightly whether a magnet has a net moment or is an antiferromagnet in 82 of 96, made strong magnets' net moments 14% too large on average, and gave moments to 13 of 22 that have no magnetic order. Its competing phases and elements may have used any of our builds. Put on one zero, their energies agreed within 0.13 meV per atom in nine of ten, but about one magnetic run in fifty ended in another state."}, "notes": ["The moments are spins alone, and a site's is that within a sphere whose radius is about 0.4 of its atom's shortest bond.", "Plain r²SCAN's moments in the antiferromagnetic metals that we tested were about right where the measured ones are large, but 1 to 2 μB too high where those are about 2 μB or less. Plain r²SCAN also gives moments, small or large, to many metals that have no magnetic order."], "caution": "Some of these results are doubtful; see the notes after them.", "values": {"magnetic_order": "antiferromagnetic", "kind_of_order_is_decided_in_this_method": false, "net_moment_μB_per_formula_unit": 0.0, "site_moments_μB": {"Ni": [0.39, -0.39], "Pd": [0.1, -0.1]}, "list_of_orders": [{"order": "parallel spins", "energy_meV_per_magnetic_atom": 0}, {"order": "the ground state's order (spins opposed in all of the Ni–Ni pairs at 3.97 Å)", "energy_meV_per_magnetic_atom": 0.0}, {"order": "no moments", "energy_meV_per_magnetic_atom": 0.2}]}, "structure": {"cell": {"a": 4.266, "c": 4}, "sites": [["La", "1a", 0, 0, 0], ["Ni", "1d", "1/3", "2/3", 0.5], ["Pd", "1f", "2/3", "1/3", 0.5]], "relaxed_in": "r²SCAN", "starting_structure": "a calculated one from the Alexandria database"}, "ground_state": {"method": "r²SCAN", "program": "dft", "energy_above_hull_meV_per_atom": 99}, "notes_on_the_results": {"notes": ["By their coarse meshes of k-points, the list's energies can be several meV off.", "The magnetic order is undecided, since the lowest states are too close to rank with confidence. One of them has a net moment of 0.3 μB per formula unit, and the values are for another. Spins are opposed in all of the Ni–Ni pairs at 4.00 Å and in none at 4.27 Å. The spins form alternating (001) layers, 4.0 Å apart. DFT often gives a metal weak moments that the real one lacks, so this one's may not be real.", "This is the lowest state found from six collinear starts. The list's distances and energies, per Ni, are from rougher runs with fewer k-points, on the structure relaxed from parallel spins. With the two compared states relaxed and with the full k-points, this state lies 2.0 meV per Ni below parallel spins."]}}